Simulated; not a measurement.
{"formula": "KCu2NbSe4", "space_group": "Ama2", "property": "point defect", "of": {"defect": "Cu vacancy", "site": ["Cu", "4b", 0.25, 0.3929, 0.2453]}, "method": {"name": "r²SCAN+rVV10 supercell at one k-point, searched from several starting structures in PBEsol, corrected for its size, and set against HSE06's band edges", "program": "VASP 6.6.1, with our DFT code for the band edges and the permittivity, and pydefect 0.10.1 for the correction"}, "notes": ["The remaining notes are on the crystal's structure and ground state.", "r²SCAN+rVV10 puts Cu's and Ag's filled d levels too high, so such a compound's gap is typically 0.6 to 1.1 eV too narrow, and can close."], "caution": "Some of these results are doubtful; see the notes after them.", "values": {"host_band_gap_eV": 2.21, "stable_charges": [0, -1], "transition_levels": [{"charges": "0/-1", "above_valence_band_eV": 0.13, "below_conduction_band_eV": 2.08, "kind": "shallow acceptor"}], "formation_energy_with_fermi_level_at_valence_band_top_eV": {"0": 1.12, "-1": 1.25}, "formation_energy_with_fermi_level_in_mid_gap_eV": 0.14, "growth_for_these_energies": {"favours_the_defect": "most", "chemical_potentials_from_elements_at_0_K_eV": {"Cu": -0.47}, "in_equilibrium_with": ["solid K₃Cu₃Nb₂Se₈ from the Materials Project", "solid NbSe₃ from the Materials Project", "solid K₃CuNb₂Se₁₂ from the Materials Project"]}, "opposite_growth": {"chemical_potentials_from_elements_at_0_K_eV": {"Cu": 0.0}, "in_equilibrium_with": ["elemental Cu"], "adds_to_formation_energy_eV": 0.47}}, "structure": {"cell": {"a": 7.62, "b": 18.814, "c": 5.639}, "sites": [["K", "4b", 0.25, 0.1822, 0], ["Cu", "4a", 0, 0, 0.2634], ["Cu", "4b", 0.25, 0.3929, 0.2453], ["Nb", "4b", 0.25, 0.3895, 0.7454], ["Se", "4b", 0.25, 0.2868, 0.4904], ["Se", "4b", 0.25, 0.4972, 0.4972], ["Se", "8c", 0.0089, 0.1076, 0.4964]], "relaxed_in": "r²SCAN+rVV10", "starting_structure": "a measured one from the Crystallography Open Database"}, "ground_state": {"method": "r²SCAN+rVV10", "program": "our DFT code", "energy_above_hull_meV_per_atom": 0, "magnetic_order": "none"}, "notes_on_the_results": {"notes": ["Charges from +1 to −1 were calculated, in a supercell of 48 atoms whose images lie 9.5 Å apart. There, at one mean-value k-point, away from Γ, VASP relaxed six defect structures with PBEsol, and then, with r²SCAN+rVV10, the best at each charge that the defect held. A relaxation stops, often at its first step in the second functional, once it is predicted to gain under 4 meV more in the first or 8 meV in the second, and that gain is counted. One that runs out of steps may have up to 50 meV left. The size correction (after Kumagai and Oba) uses a static permittivity of 8.4 to 14.1 by axis. Of two sites it is on the one that is lowest at a charge of −1, by 0.01 eV in PBEsol. Its other charges were started only there, and on another site its levels may differ.", "Aligned by the mean electrostatic potential, HSE06's valence-band top lies 0.42 eV below r²SCAN+rVV10's, and its conduction-band bottom 0.21 eV above r²SCAN+rVV10's, whose gap is 1.59 eV with the supercell's settings. Unless it is said below, a deep level stays put while those edges move, so its depth changes by that edge's shift.", "The level (0/−1) is shallow: no deeper state of its hole was found by a search that began in PBEsol, and a hydrogen-like model with a calculated band mass of 1 free-electron masses binds it by roughly 0.13 eV.", "At a charge of −1, its 4 nearest Se (at first 2.42 Å away) move by up to 0.1 Å outwards and 0.1 Å inwards, and its 2 nearest Nb (at first 2.82 Å away) move about 0.05 Å inwards.", "With the Fermi level less than 0.97 eV below the conduction-band bottom its energy is below zero, so it would form until it had pushed the Fermi level back."], "on_the_method": {"known_error": "This sort of defect wasn't checked systematically, but donors' levels deeper than 0.1 eV were 0.4 eV from measured ones on average, and anion vacancies' 0.6 eV; formation energies were 0.5 eV off for Schottky and Frenkel pairs, nearly all in halides, and a like calculation of neutral oxygen vacancies was 0.8 eV off."}}, "run_times": {"this_property": ["Our DFT code, r²SCAN single point, 2 runs (16 atoms): 21 s (24 k-points) and 43 s (120 k-points) on 4 vCPUs (AMD EPYC).", "Our DFT code, r²SCAN single point with band energies (16 atoms, 24 k-points, bands at 50 k-points): 20 s on 16 vCPUs (AMD EPYC).", "Our DFT code, r²SCAN single point with band energies (16 atoms, 24 k-points, bands at 18 k-points): 38 s on 4 vCPUs (AMD EPYC).", "Our DFT code, HSE06 single point with band energies (16 atoms, 36 k-points, bands at 3 k-points): 4.2 min on 16 vCPUs (AMD EPYC).", "Our DFT code, r²SCAN single point with band energies (16 atoms, 48 k-points, bands at 4 k-points): 33 s on 4 vCPUs (Intel Xeon).", "Our DFT code, r²SCAN DFPT Γ-point phonons, permittivity and Born charges with their ground state (16 atoms, 48 k-points, further k-points of its own for the field's response): 1.9 min on 16 vCPUs (AMD EPYC).", "Our DFT code, r²SCAN DFPT Γ-point phonons with their ground state (16 atoms, 162 k-points): 2.4 min on 16 vCPUs (AMD EPYC).", "pydefect, finite-size charge corrections, 5 runs: 2 to 3 s each on 4 vCPUs (AMD EPYC), summing to 12 s.", "Its runs, timed or not, include those on the perfect crystal, and any on an element, but not those behind its hull of competing phases."]}}